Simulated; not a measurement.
{"formula": "CeNiSn2", "space_group": "Cmcm", "property": "Bader charges", "method": {"name": "r²SCAN, with Bader's analysis of the density", "program": "our DFT code", "known_error": "In our tests on over 100 crystals, our DFT code's and VASP's mean charges of an element differed by 0.01 e in the median, and by about 0.3 e at most, in perchlorates, where our DFT code's match a calculation with all the electrons."}, "notes": ["Sites are numbered by element in the order of the structure's list, and are given only where an element's atoms differ by 0.05 e or more.", "A Bader charge is not an oxidation state: in a salt it's usually smaller, and in an alloy it also counts how the atoms share the space.", "Our own script averages the atoms' charges, and gives any maximum of the density on a bond between two like atoms of a non-metal or metalloid to those atoms.", "Electrons between the atoms, as in an electride, count as an atom's unless the density has a maximum there.", "The values leave out spin–orbit coupling.", "The remaining notes are on the crystal's structure and ground state.", "r²SCAN leaves the 4f electron of trivalent Ce at the Fermi level, which can make an insulator a metal. A partly filled 4f shell has several states in r²SCAN, and a calculation can end in one that is up to 0.1 eV per atom above the lowest.", "r²SCAN can give a metal moments that are too large, or that the real one lacks, and can choose the wrong order."], "caution": "The crystal's structure or ground state is in some doubt; see the notes after the results.", "structure": {"cell": {"a": 4.49, "b": 18.172, "c": 4.533}, "sites": [["Ce", "4c", 0, 0.1108, 0.25], ["Ni", "4c", 0, 0.3179, 0.25], ["Sn", "4c", 0, 0.4534, 0.25], ["Sn", "4c", 0, 0.7493, 0.25]], "relaxed_in": "r²SCAN", "starting_structure": "a calculated one from the Materials Project"}, "values": {"mean_charges_e": {"Ce": 1.45, "Ni": -0.66, "Sn": -0.4}, "charges_of_unlike_sites_e": {"Sn1": -0.69, "Sn2": -0.11}, "mean_basin_volumes_Å3": {"Ce": 23.1, "Ni": 16.5, "Sn": 26.4}}, "ground_state": {"method": "r²SCAN", "program": "our DFT code", "energy_above_hull_meV_per_atom": 0, "magnetic_order": "antiferromagnetic", "kind_of_order_is_decided_in_this_method": false}, "notes_on_the_results": {"notes": ["The remaining notes are on the crystal's structure and ground state.", "The magnetic order is undecided, since the states that were compared may fill their orbitals differently.", "A further run with spin–orbit coupling ended with markedly other moments than the ground state's, which may or may not be the coupling's doing."]}, "run_times": {"this_property": ["Our DFT code, r²SCAN single point with Bader charges (16 atoms, 240 k-points, spin-polarised): 7.2 min on 16 vCPUs (AMD EPYC)."]}}